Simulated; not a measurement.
{"formula": "SrMgTe2", "space_group": "R-3m", "property": "Bader charges", "method": {"name": "r²SCAN+rVV10, with Bader's analysis of the density", "program": "our DFT code", "known_error": "In our tests on over 100 crystals, our DFT code's and VASP's mean charges of an element differed by 0.01 e in the median, and by about 0.3 e at most, in perchlorates, where our DFT code's match a calculation with all the electrons."}, "notes": ["A Bader charge is not an oxidation state: in a salt it's usually smaller, and in an alloy it also counts how the atoms share the space.", "Our own script averages the atoms' charges, and gives any maximum of the density on a bond between two like atoms of a non-metal or metalloid to those atoms.", "The values leave out spin–orbit coupling.", "The remaining notes are on the crystal's structure and ground state.", "The gap in r²SCAN+rVV10 is typically 20 to 30% too narrow, by our tests.", "With spin–orbit coupling a gap in r²SCAN+rVV10 is usually too narrow, so it needn't be nearer the real one than the gap without."], "values": {"mean_charges_e": {"Sr": 1.46, "Mg": 1.65, "Te": -1.56}, "mean_basin_volumes_Å3": {"Sr": 20.1, "Mg": 7.1, "Te": 48.9}}, "structure": {"cell": {"a": 4.443, "c": 21.936}, "sites": [["Sr", "3a", 0, 0, 0], ["Mg", "3b", 0, 0, 0.5], ["Te", "6c", 0, 0, 0.2395]], "relaxed_in": "r²SCAN+rVV10", "starting_structure": "a calculated one from the Alexandria database"}, "ground_state": {"method": "r²SCAN+rVV10", "program": "our DFT code", "energy_above_hull_meV_per_atom": 57, "magnetic_order": "none"}, "run_times": {"this_property": ["Our DFT code, r²SCAN+rVV10 single point with Bader charges (4 atoms, 338 k-points): 10 s on 4 vCPUs (AMD EPYC)."]}}